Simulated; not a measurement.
{"formula": "Ca3Au", "space_group": "Pnma", "property": "Mössbauer parameters", "of": {"nucleus": "197Au"}, "method": {"name": "r²SCAN", "program": "dft", "known_error": "Those of linear gold(I) were 11 to 38% too small, and those of square-planar gold(III) up to 1.9 mm/s off, most of all where the measured one is near zero."}, "notes": ["Spin–orbit coupling is left out, which can move the gradients at and beside Au. In our tests it moved some heavy elements' by next to nothing, and Bi's in Bi₂Se₃ by over half.", "The line was fitted to shifts from −1.47 to +2.45 mm/s, so one outside that range may be further off."], "structure": {"cell": {"a": 7.765, "b": 9.936, "c": 6.831}, "sites": [["Ca", "4c", 0.0367, 0.25, 0.1449], ["Ca", "8d", 0.1732, 0.0654, 0.6655], ["Au", "4c", 0.3774, 0.25, 0.9523]], "relaxed_in": "r²SCAN", "starting_structure": "a measured one from the Crystallography Open Database"}, "values": {"sites": {"Au": {"isomer_shift_mm_per_s": null, "quadrupole_splitting_mm_per_s": 1.48, "Vzz_1e21_V_per_m2": 12.8, "asymmetry": 0.76, "Vzz_axis": "at 20° to its shortest bond (to Ca)"}}}, "ground_state": {"method": "r²SCAN", "program": "dft", "energy_above_hull_meV_per_atom": 1, "magnetic_order": null}, "notes_on_the_results": {"notes": ["The parameters are for atoms at rest. Velocities are for the γ ray of 77.3 keV. The splitting has the sign of eQVzz, for the ground level's tabulated quadrupole moment Q of +547 mb (Stone, IAEA, INDC(NDS)-0833, 2021).", "At Au the isomer shift comes out as +7.04 mm/s.", "By Löwdin's projections in the DFT code, Au's d orbitals hold 9.68 electrons, and dxy + dx²−y² − (dxz + dyz)/2 − dz² is +0.01, with z along the axis of Vzz. These counts move charge from anions to cations, so they compare only between sites with like neighbours, and to about 0.03 electron. A positive imbalance makes Vzz more positive, but uneven p orbitals, which aren't counted, often outweigh it.", "The isomer shift is against a source in Pt, from the density at the nucleus by a straight line that is fitted to the measured shifts of 12 sites. It misses those by nearly a fifth of their range, so the shift isn't given as a value."]}, "run_times": {"this_property": ["r²SCAN single point with electric field gradients (16 atoms, 360 k-points): 2.8 min on 4 vCPUs (Intel Xeon).", "r²SCAN single point with electric field gradients on a coarser k-mesh as a check (16 atoms, 180 k-points): 56 s on 4 vCPUs (Intel Xeon).", "r²SCAN single point (16 atoms, 180 k-points): 45 s on 16 vCPUs (Intel Xeon).", "Together these used 27 vCPU-minutes."]}}